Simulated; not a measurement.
{"formula": "K3GdP2", "space_group": "Ibam", "property": "magnetic ordering temperature, exchange couplings and magnons", "method": {"name": "r²SCAN+rVV10 fit to collinear orders' energies, with a classical Monte Carlo", "program": "The DFT code and UppASD 6.0.2", "known_error": "Our tests had too few crystals with such spins to give its error."}, "notes": ["These values belong to the calculated collinear order, which may well not be the real one, and another order would have others.", "The couplings are from the energies of collinear orders, with the relaxed crystal held. 12 runs were made, in cells of up to 24 atoms. The k-meshes have 15 to 32 points.", "The Curie–Weiss temperature is much rougher than an ordering temperature, and can have the wrong sign where couplings compete.", "A coupling's neighbours are the number of such pairs that an atom of its first site has, on average.", "With the same couplings, quantum spins S would have mean-field and Curie–Weiss temperatures (S + 1)/S times as large as these classical ones.", "The model leaves out the spins' dipolar energy, which matters where they order at a few kelvin.", "The remaining notes are on the crystal's structure and ground state.", "The gap in r²SCAN+rVV10 is typically 20 to 30% too narrow, by our tests.", "r²SCAN+rVV10 can choose the wrong magnetic order, or give one to a crystal that really has none."], "caution": "Some of these results are doubtful; see the notes after them.", "values": {"curie_temperature_K": null, "mean_field_temperature_K": 7.2, "curie_weiss_temperature_K": 7.2, "model_keeps_the_order": true, "magnon_bandwidth_meV": 1.1, "mean_spins_with_what_they_induce_μB": {"Gd": 7.0}, "chief_couplings": [{"pair": "Gd–Gd", "distance_Å": 3.57, "neighbours": 2, "J_meV": 0.93}]}, "structure": {"cell": {"a": 7.742, "b": 14.922, "c": 7.138}, "sites": [["K", "4a", 0, 0, 0.25], ["K", "8j", 0.2101, 0.3071, 0], ["Gd", "4b", 0.5, 0, 0.25], ["P", "8j", 0.1958, 0.5987, 0]], "relaxed_in": "r²SCAN+rVV10", "starting_structure": "a calculated one from the Open Quantum Materials Database"}, "ground_state": {"method": "r²SCAN+rVV10", "program": "dft", "energy_above_hull_meV_per_atom": 57, "magnetic_order": "ferromagnetic", "kind_of_order_is_decided_in_this_method": false}, "notes_on_the_results": {"notes": ["They are fitted to E = −Σ J e·e over pairs of unit vectors, so a positive J favours parallel spins. There are 4 couplings, out to 8.4 Å, which take in those of longer bonds. Of the couplings, 3 are too small to tell from none, and taken as none. The fit misses the energies by 0.07 meV per spin, where those energies span 2.0 meV per spin. So large a misfit could hide weak couplings that matter, so the results are rough.", "All of one atom's couplings add up to: Gd +1.86 meV.", "In the model this order is stable against every small turn, so no spiral, canting or other order lies lower.", "In a classical Monte Carlo (UppASD) it orders at 0.22 K, against 7.2 K in mean field. Its couplings of over a twentieth of the strongest join the spins only into chains. The Monte Carlo's figure then rests on what little holds the order together, and on the shape of the sample that was simulated, so it isn't given as a value. Whether and where the real crystal orders would also depend on quantum fluctuations and on the anisotropy, which is left out.", "The magnons are from linear spin-wave theory without anisotropy, and some spins twist almost freely, at least in one direction, so no stiffness is given for the long waves.", "The remaining notes are on the crystal's structure and ground state.", "The magnetic order is undecided, since the lowest states are too close to rank with confidence.", "The gap depends on the order: in r²SCAN+rVV10 and on the same k-points, another state, with opposed spins and no net moment, has a gap that is 0.05 eV wider."]}, "run_times": {"this_property": ["r²SCAN+rVV10 single point, 2 runs (12 atoms, 32 k-points, spin-polarised): 22 to 32 s each on 4 vCPUs (Intel Xeon).", "r²SCAN+rVV10 single point, 10 runs (24 atoms, spin-polarised): from 11 s to 26 s (both of those: 18 k-points) on 16 vCPUs (Intel Xeon), summing to 2.8 min.", "UppASD, classical Heisenberg Monte Carlo temperature scan with the model's ground state and spin waves (2 spins and 2 couplings per cell, supercells of some thousands of spins): 18 s on 16 vCPUs (Intel Xeon).", "Together these used 53 vCPU-minutes."]}}